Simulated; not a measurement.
{"formula": "MgHg3S4", "space_group": "P-43m", "property": "band gap", "method": {"name": "HSE06, without phonons or spin–orbit coupling, but for the values that name the coupling", "program": "dft", "known_error": "In our tests on 150 semiconductors to which it gave 1 to 4 eV, HSE06 missed the measured gap by 0.3 eV on average, and was up to about 1 eV too narrow in ionic ones."}, "notes": ["The change that spin–orbit coupling makes to the gap is from HSE06 made self-consistent with it."], "structure": {"cell": {"a": 5.83}, "sites": [["Mg", "1a", 0, 0, 0], ["Hg", "3c", 0, 0.5, 0.5], ["S", "4e", 0.2421, 0.2421, 0.2421]], "relaxed_in": "r²SCAN+rVV10", "starting_structure": "a calculated one from the Alexandria database"}, "values": {"band_gap_eV": 1.37, "gap_type": "direct", "valence_top_at": "Γ", "conduction_bottom_at": "Γ", "least_direct_gap_eV": 1.37, "band_gap_with_spin_orbit_eV": 1.36, "least_direct_gap_with_spin_orbit_eV": 1.36}, "ground_state": {"method": "r²SCAN+rVV10", "program": "dft", "energy_above_hull_meV_per_atom": 54, "band_gap_eV": 0.76, "band_gap_with_spin_orbit_eV": 0.73, "magnetic_order": "none"}, "run_times": {"this_property": ["HSE06 single point, 2 runs (8 atoms): 12 s (3×3×3 k-mesh) and 14 s (5×5×5 k-mesh) on 16 vCPUs (AMD EPYC).", "HSE06+SOC single point (8 atoms, 3×3×3 k-mesh): 35 s on 16 vCPUs (Intel Xeon).", "Together these used 16 vCPU-minutes."]}}